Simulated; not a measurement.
{"formula": "Bi4Se3S3", "space_group": "Pmc2_1", "property": "point defect", "of": {"defect": "S on Se's site", "site": ["Se", "2a", 0, 0.3846, 0.5433]}, "method": {"name": "DD-RSH-CAM supercell at one k-point, with the atoms held where r²SCAN+rVV10 left them after a search in PBEsol, and corrected for its size", "program": "VASP 6.6.1, with our DFT code for the band gap and the permittivities, and pydefect 0.10.1 for the correction", "known_error": "This sort of defect wasn't checked systematically, but donors' levels deeper than 0.1 eV were 0.4 eV from measured ones on average, and anion vacancies' 0.2 eV."}, "notes": ["Charges from +2 to −2 were calculated, in a supercell of 60 atoms whose images lie 11.3 Å apart. There, at one mean-value k-point, away from Γ, VASP relaxed 18 defect structures with PBEsol, and then, with r²SCAN+rVV10, the best at each charge that the defect held. A relaxation stops, often at its first step in the second functional, once it is predicted to gain under 4 meV more in the first or 8 meV in the second, and that gain is counted. One that runs out of steps may have up to 50 meV left. The size correction (after Kumagai and Oba) uses a static permittivity of 20 to 107 by axis. Of three sites it is on the one that is lowest at a charge of 0, by 0.02 and 0.04 eV in PBEsol. Its other charges were started only there, and on another site its levels may differ.", "An electron that might trap itself beside it wasn't sought. Only the nearest neighbours are listed, so longer bonds may be left out.", "The remaining notes are on the crystal's structure and ground state.", "Without spin–orbit coupling, the gap in r²SCAN+rVV10 of a compound of Pb, Bi or Po can be far wider than the real one, as it is in PbTe and Bi₂Te₃.", "With spin–orbit coupling a gap in r²SCAN+rVV10 is usually too narrow, so it needn't be nearer the real one than the gap without."], "caution": "Some of these results are doubtful; see the notes after them.", "values": {"host_band_gap_eV": 1.61, "stable_charges": null, "transition_levels": [{"charges": "+2/0", "above_valence_band_eV": null, "below_conduction_band_eV": null}]}, "structure": {"cell": {"a": 4.062, "b": 11.312, "c": 11.572}, "sites": [["Bi", "2a", 0, 0.0877, 0], ["Bi", "2a", 0, 0.2911, 0.3265], ["Bi", "2b", 0.5, 0.2114, 0.6505], ["Bi", "2b", 0.5, 0.4215, 0.9702], ["Se", "2a", 0, 0.0469, 0.7099], ["Se", "2a", 0, 0.3846, 0.5433], ["Se", "2b", 0.5, 0.1177, 0.4337], ["S", "2a", 0, 0.3075, 0.8651], ["S", "2b", 0.5, 0.1991, 0.1063], ["S", "2b", 0.5, 0.4456, 0.2738]], "relaxed_in": "r²SCAN+rVV10", "starting_structure": "a calculated one from the Materials Project"}, "ground_state": {"method": "r²SCAN+rVV10", "program": "our DFT code", "energy_above_hull_meV_per_atom": 11, "magnetic_order": "none"}, "notes_on_the_results": {"notes": ["VASP then ran DD-RSH-CAM on two of the defect's structures and on the perfect cell, with the atoms held. Those are the states that were stable in r²SCAN or might become so, and the hybrid hasn't tested any other charge. The valence-band top is the perfect cell's highest level, moved by r²SCAN's step from its k-point to the true top, and the gap of 1.6 eV is DD-RSH-CAM's by our DFT code. These values leave out spin–orbit coupling, which narrows the ground state's gap by 0.51 eV. DD-RSH-CAM's share of exact exchange falls from 100% at short range to 7% at long range, which is the inverse of the crystal's electronic permittivity, and is half way between at 0.4 Å.", "As the Fermi level rises through the gap, the defect's charge seems to go from +2 to 0. (+2/0) isn't settled: at a charge of +1, its electron might trap itself in so polar a crystal, and no distortion that would trap it was calculated. Whatever that state's energy, the charges +2 and 0 cross 0.50 eV above the valence-band top and 1.12 eV below the conduction-band bottom. The charge of 0 may not be stable at all, since the state at a charge of +1 may lie lower. No negative state was found to be stable in the gap.", "Counting from the valence-band top, the study from r²SCAN+rVV10's energies, in HSE06's gap of 1.7 eV, has (+2/0) unsettled at 0.38 eV.", "At a charge of 0, it has 5 Bi at 2.60 to 3.07 Å, where Se had 5 Bi at 2.72 to 3.11 Å. At a charge of +2, it has 5 Bi at 2.61 to 3.19 Å, where Se had 5 Bi at 2.72 to 3.11 Å, and 2 S atoms have moved 0.7 to 0.9 Å off their sites, and two S have formed a bond of 2.09 Å."]}, "run_times": {"this_property": ["Our DFT code, r²SCAN DFPT permittivity and Born charges with their ground state (20 atoms, 40 k-points, further k-points of its own for the field's response): 3.5 min on 16 vCPUs (AMD EPYC).", "Our DFT code, RPA@r²SCAN dielectric matrix at one q-point with its ground state (20 atoms, 2 k-points, 2,218 empty bands, 100 eV screening cutoff): 2.3 min on 16 vCPUs (AMD EPYC).", "Our DFT code, DD-RSH-CAM single point (20 atoms, 32 k-points): 2.3 min on 32 vCPUs (AMD EPYC).", "Our DFT code, DD-RSH-CAM's screened stand-in single point with band energies (20 atoms, 32 k-points, bands at 3 k-points): 4.4 min on 32 vCPUs (AMD EPYC).", "Our DFT code, r²SCAN single point, 2 runs (20 atoms): 25 s (20 k-points) and 49 s (84 k-points) on 4 vCPUs (AMD EPYC).", "Our DFT code, r²SCAN single point with band energies, 2 runs (20 atoms, 20 k-points): 19 s (bands at 18 k-points) and 28 s (bands at 59 k-points) on 16 vCPUs (AMD EPYC).", "Our DFT code, r²SCAN single point with band energies, 2 runs (20 atoms): 31 s (20 k-points, bands at 7 k-points) and 41 s (63 k-points, bands at 4 k-points) on 4 vCPUs (AMD EPYC).", "Our DFT code, HSE06 single point with band energies (20 atoms, 32 k-points, bands at 3 k-points): 3.5 min on 32 vCPUs (AMD EPYC).", "Our DFT code, r²SCAN DFPT Γ-point phonons, permittivity and Born charges with their ground state (20 atoms, 40 k-points, further k-points of its own for the field's response): 5.7 min on 16 vCPUs (AMD EPYC).", "pydefect, finite-size charge corrections, 15 runs: 2 to 4 s each on 4 vCPUs, summing to 41 s.", "Its runs, timed or not, include those on the perfect crystal, and the semilocal search for the defect's structures."]}}